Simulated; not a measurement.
{"formula": "NaInGeTe4", "space_group": "I-4", "property": "refractive index and optical absorption", "method": {"name": "r²SCAN+rVV10 by independent particles, moved to HSE06's gap, without excitons, local fields, phonons or spin–orbit coupling", "program": "dft", "known_error": "In our tests on 54 crystals with direct gaps over 1.2 eV, it missed the refractive index measured below the gap by 3% on average, while Abbe numbers were about a quarter too high, and absorption near the edge was often only half the measured."}, "notes": ["If p, d or f levels of Te form a band edge, spin–orbit coupling mixes them, which can brighten a weak or forbidden transition, though not one that parity forbids, and can shrink the spread between polarisations.", "The onsets share the error of HSE06's gap. In our tests on 150 semiconductors to which it gave 1 to 4 eV, HSE06 missed the measured gap by 0.3 eV on average, and was up to about 1 eV too narrow in ionic ones.", "Coordinates of k are in the reciprocal axes of the conventional cell.", "The remaining notes are on the crystal's structure and ground state.", "Without spin–orbit coupling, a narrow gap in r²SCAN+rVV10 of a compound of Sb, Te, Hg or Tl can be too wide as well as too narrow.", "With spin–orbit coupling a gap in r²SCAN+rVV10 is usually too narrow, so it needn't be nearer the real one than the gap without."], "caution": "Some of these results are doubtful; see the notes after them.", "values": {"refractive_index_at_long_wavelengths": 2.79, "electronic_permittivity": 7.76, "refractive_index_at_589_nm": 3.33, "refractive_index_at_589_nm_by_polarisation": {"across c": 3.39, "along c": 3.23}, "birefringence_at_long_wavelengths": 0.146, "birefringence_at_589_nm": 0.158, "abbe_number": null, "onset_of_direct_absorption_at_1_per_μm_eV": 2.23, "onset_above_band_gap_eV": 0.66, "onset_of_direct_absorption_at_10_per_μm_eV": 2.45, "direct_absorption_at_589_nm_per_μm": 0.49, "efficiency_of_an_ideal_solar_cell_0.5_μm_thick_by_direct_absorption_percent": 13.5}, "structure": {"cell": {"a": 6.88, "c": 10.303}, "sites": [["Na", "2a", 0, 0, 0], ["In", "2c", 0, 0.5, 0.25], ["Ge", "2b", 0, 0, 0.5], ["Te", "8g", 0.2032, 0.2329, 0.6427]], "relaxed_in": "r²SCAN+rVV10", "starting_structure": "a calculated one, made by putting other elements into a structure from the Materials Project or the Crystallography Open Database and relaxing it with the learned potential PET-OMat"}, "ground_state": {"method": "r²SCAN+rVV10", "program": "dft", "energy_above_hull_meV_per_atom": 31, "magnetic_order": "none"}, "notes_on_the_results": {"notes": ["Every transition is moved up by 0.48 eV, which makes the least direct gap 1.95 eV, as in HSE06. The band gap in HSE06 is 1.57 eV, and without phonons nothing is absorbed between the two.", "The transition across r²SCAN+rVV10's least direct gap, at a point near k = (0.07, 0, 1), is weak: its Kane energy 2|p|²/m is 0.06 eV, as a mean over polarisations (0.09 across c and 0.01 along c). The first transition at that point whose mean Kane energy is 1 eV or more lies 1.34 eV higher.", "Some polarisation reaches 1 per μm at 2.20 eV, and at 2.28 eV all of them do, a spread of 0.09 eV. By axis, it is first reached at 2.20 eV across c and 2.28 eV along c.", "Up to 9 eV, the mean ε₂, smoothed by 0.1 eV, has peaks of 11 at 3.1 eV and 12 at 4.9 eV.", "Light of 589 nm lies above the direct gap, so the index there is the real part of a complex one, which we haven't tested and which can change fast with the wavelength. The mean index rises by 0.6719 from 656 to 486 nm, for an Abbe number of 3.5, which doesn't count, since the crystal absorbs at or near those wavelengths.", "Sunlight (AM1.5G) offers 26.5 mA/cm² above the band gap of 1.57 eV, of which a film 500 nm thick on a mirror, with no reflection at its front, absorbs 11.7 by direct transitions. With only the radiative loss of a perfect absorber with that gap, a film's efficiency would be 13.5%. With so indirect a gap a real film also absorbs with a phonon's help, as silicon does, and could be far more efficient.", "Spin–orbit coupling, which is left out, narrows the least direct gap by 0.12 eV, and may move the onsets by as much."]}, "run_times": {"this_property": ["HSE06 single point with band energies (7 atoms, 4×4×4 k-mesh, bands at 3 k-points): 40 s on 16 vCPUs (Intel Xeon).", "r²SCAN+rVV10 single point with independent-particle optics (7 atoms, 4×4×4 k-mesh, 93 bands, k·p interpolation between the k-points): 75 s on 4 vCPUs (Intel Xeon).", "r²SCAN+rVV10 single point with independent-particle optics (7 atoms, 4×4×4 k-mesh, 1 k-point for the optics, 13 empty bands): 41 s on 4 vCPUs (Intel Xeon).", "Together these used 18 vCPU-minutes."]}}